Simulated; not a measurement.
{"formula": "Li4CrPaO6", "space_group": "C2", "property": "relaxed structure and formation energy", "method": {"name": "r²SCAN+U (U = 1 eV on Cr)", "program": "dft", "known_error": "On oxides and halides with a U in our tests, it missed measured formation enthalpies by 0.03 eV per atom and volumes by 1% on average."}, "notes": ["A learned potential took the relaxation's first steps, and DFT finished it. No distortion of lower symmetry was looked for, except any that an order of spins or orbitals brings, so the crystal may be unstable against one.", "The values with spin–orbit coupling rest on a further run, with no atom moved and the spins started along c. All the others leave it out. With Pa to Cm we haven't tested the coupling's effect on the formation energy against measurement, and it can differ much between functionals and between programs.", "The hull is built from a list of measured and predicted phases of these elements, in the same method. Most of those were relaxed by a learned potential and then loosely by DFT, which in a few left the potential's cell as it was.", "The energies of the metals with a U, and of O₂, F₂ and Cl₂, each have a shift that is fitted to measured formation enthalpies.", "A label such as Li1 counts that element's sites, in the structure's order.", "The formation energy is relative to bcc Li, Cr's fitted energy, tetragonal Pa and O₂'s fitted energy.", "Our list of phases has no other structure of this formula, so none was compared.", "Few compounds of Pa have been made, so a missing competing phase is likelier than usual.", "Protactinium has no stable isotope, so this crystal is radioactive.", "Its gap is called direct or indirect in the zone of the magnetic cell, which is twice as large as the crystal's primitive cell and folds its bands.", "In our tests on oxides, the gap in r²SCAN with a U missed measured ones by 0.5 eV on average, and was about as often too wide as too narrow.", "r²SCAN+U can choose the wrong magnetic order, or give one to a crystal that really has none."], "caution": "Some of these results are doubtful; see the notes after them.", "structure": {"cell": {"a": 5.272, "b": 9.497, "c": 5.114, "beta": 106.07}, "sites": [["Li", "2a", 0, 0, 0], ["Li", "2a", 0, 0.2733, 0], ["Li", "2a", 0, 0.5843, 0], ["Li", "2b", 0, 0.4585, 0.5], ["Cr", "2b", 0, 0.1219, 0.5], ["Pa", "2b", 0, 0.7915, 0.5], ["O", "4c", 0.2179, 0.2748, 0.7284], ["O", "4c", 0.2194, 0.9688, 0.7324], ["O", "4c", 0.246, 0.1257, 0.2634]], "relaxed_in": "r²SCAN+U (U = 1 eV on Cr)", "before_relaxation": {"source": "a calculated one from the Open Quantum Materials Database", "space_group": "C2", "cell": {"a": 5.313, "b": 9.377, "c": 5.147, "beta": 108.01}, "sites": [["Li", "2a", 0, 0, 0], ["Li", "2a", 0, 0.2961, 0], ["Li", "2a", 0, 0.6041, 0], ["Li", "2b", 0, 0.4656, 0.5], ["Cr", "2b", 0, 0.131, 0.5], ["Pa", "2b", 0, 0.7992, 0.5], ["O", "4c", 0.2262, 0.2854, 0.7383], ["O", "4c", 0.2313, 0.9758, 0.7409], ["O", "4c", 0.2407, 0.1313, 0.263]]}}, "values": {"formation_energy_eV_per_atom": -2.749, "energy_above_hull_meV_per_atom": 36, "band_gap_eV": 3.03, "gap_is_direct": false, "least_direct_gap_eV": 3.07, "density_g_per_cm3": 5.49, "volume_Å3_per_atom": 10.25, "magnetic_order": "antiferromagnetic", "kind_of_order_is_decided_in_this_method": false, "net_moment_μB_per_formula_unit": 0.0, "formation_energy_with_spin_orbit_eV_per_atom": -2.759, "band_gap_with_spin_orbit_eV": 2.94, "dimensions_of_bonding": 3, "is_polar": true, "nearest_neighbours_Å": {"Li–O": 1.99, "Cr–O": 2.0, "Pa–O": 2.14}, "neighbours": {"Li1": "6 O (2 at 1.99, 2 at 2.04 and 2 at 2.75 Å) and 3 Li (1 at 2.60 and 2 at 2.75 Å) [LiO₆ octahedron, uneven bonds, angles 78 to 106°]", "Li2 and Li3": "6 O (4 at 2.03 to 2.18 and 2 at 2.50 to 2.53 Å) [LiO₆ octahedron, uneven bonds, angles 79 to 115°]", "Li4": "6 O (2 at 2.14, 2 at 2.21 and 2 at 2.23 Å) [LiO₆ octahedron, angles 77 to 97°]", "Cr": "6 O (2 at 2.00, 2 at 2.01 and 2 at 2.03 Å) [CrO₆ octahedron]", "Pa": "6 O (2 at 2.14 and 4 at 2.20 Å) [PaO₆ octahedron, angles 80 to 96°]", "O1": "1 Cr at 2.01 Å, 4 Li (2 at 2.03 to 2.23 and 2 at 2.50 to 2.75 Å) and 1 Pa at 2.14 Å", "O2": "1 Cr at 2.03 Å, 4 Li (2 at 2.04, 1 at 2.14 and 1 at 2.53 Å) and 1 Pa at 2.20 Å", "O3": "4 Li at 1.99 to 2.21 Å, 1 Cr at 2.00 Å and 1 Pa at 2.20 Å"}, "shortest_distances_of_other_pairs_Å": {"Li–Cr": 2.81, "Li–Pa": 3.08, "Cr–Pa": 3.09}, "lowest_mixture_of_other_formulas": [{"formula": "Li3PaO4", "space_group": "I4/mmm", "share_of_atoms": 0.667, "formation_energy_eV_per_atom": -2.972, "structure_is_by_analogy": true}, {"formula": "LiCrO2", "space_group": "R-3m", "share_of_atoms": 0.333, "formation_energy_eV_per_atom": -2.41, "structure_is_from": "the Materials Project"}], "energy_above_that_mixture_meV_per_atom": 36}, "notes_on_the_results": {"notes": ["The lowest orders that were compared lie within 1 meV per magnetic atom of each other, so in this method the crystal would order only below about 10 K, if at all, unless other pairs of spins couple more strongly.", "Through their 6 O, Li1 to Li3 each share edges with 8 Li, 2 Cr and 2 Pa, and corners with 2 Li (Li–O–Li 170 to 174°), 2 Cr and 2 Pa. Through its 6 O, Li4 shares edges with 6 Li, 3 Cr and 3 Pa, and corners with 6 Li (Li–O–Li 170 to 174°). Through its 6 O, Cr shares edges with 9 Li and 3 Pa, and corners with 6 Li. Through its 6 O, Pa shares edges with 9 Li and 3 Cr, and corners with 6 Li.", "The magnetic order is undecided, since the lowest states are too close to rank with confidence.", "The gap depends on the order: in r²SCAN+U and on the same k-points, another state, with a net moment of 3.0 μB per formula unit, has a gap that is 0.10 eV narrower.", "Occupations of the d shells' natural orbitals, out of 1 for each spin, with U = 1 eV on Cr: Cr, majority 0.98 × 3, 0.31 × 2 and minority 0.24 × 2, 0.10 × 3."]}, "run_times": {"relaxation_and_ground_state": ["The learned potential PET-OMat, first guess at the structure, which DFT may not use (12 atoms): 10 s on 4 vCPUs (Intel Xeon).", "r²SCAN+U single point, 7 runs: from 11 s (12 atoms, 60 k-points, light settings) to 28 s (24 atoms, 32 k-points, spin-polarised, light settings) on 4 vCPUs (AMD EPYC), summing to 2.1 min.", "r²SCAN+U single point, 4 runs (spin-polarised): from 8 s (24 atoms, 32 k-points, light settings) to 64 s (24 atoms, 144 k-points) on 16 vCPUs (AMD EPYC), summing to 94 s.", "r²SCAN+U relaxation (12 atoms, 80 k-points, spin-polarised, 7 steps): 48 s on 16 vCPUs (AMD EPYC).", "r²SCAN+U single point with band energies, 4 runs (24 atoms, spin-polarised): from 29 s (30 k-points, bands at 13 k-points) to 99 s (144 k-points, bands at 145 k-points) on 16 vCPUs (AMD EPYC), summing to 4.5 min.", "r²SCAN+U+SOC single point with band energies (24 atoms, 30 k-points, bands at 13 k-points): 1.9 min on 16 vCPUs (AMD EPYC).", "Together these used 2.5 vCPU-hours."]}}